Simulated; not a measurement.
{"formula": "BiI3", "space_group": "P-31m", "property": "band gap under pressure", "method": {"name": "r²SCAN+rVV10, from cells of slightly less and more volume with the shape and atoms relaxed, at 0 K", "program": "dft", "known_error": "In our tests of r²SCAN on nine mostly stiff crystals without moments, the gap's dE/d ln V was on average 1.0 eV from the measured one and its dE/dP 7 meV per GPa, though a soft crystal's error per GPa can be many times that."}, "notes": ["Its molecules, chains or layers are only weakly bound to one another, so the modulus, and any slope per GPa, is rough.", "The remaining notes are on the crystal's structure and ground state.", "Without spin–orbit coupling, the gap in r²SCAN+rVV10 of a compound of Pb, Bi or Po can be far wider than the real one, as it is in PbTe and Bi₂Te₃.", "With spin–orbit coupling a gap in r²SCAN+rVV10 is usually too narrow, so it needn't be nearer the real one than the gap without."], "caution": "Some of these results are doubtful; see the notes after them.", "values": {"gap_slope_with_pressure_meV_per_GPa": -163, "gap_slope_with_log_volume_eV": 1.85, "least_direct_gap_slope_with_log_volume_eV": 1.85, "hydrostatic_bulk_modulus_GPa": 11.3}, "measured": ["Measured on BiI3 (trigonal BiI3-type (hR24), R-3): bulk modulus 11.7 GPa (high-pressure powder XRD).", "Measured on BiI3 (trigonal layered R-3): bulk modulus 14 GPa (synchrotron XRD in diamond anvil cell)."], "structure": {"cell": {"a": 7.532, "c": 7.001}, "sites": [["Bi", "2c", "1/3", "2/3", 0], ["I", "6k", 0.3336, 0, 0.2572]], "relaxed_in": "r²SCAN+rVV10", "starting_structure": "a calculated one from the Materials Project"}, "ground_state": {"method": "r²SCAN+rVV10", "program": "dft", "energy_above_hull_meV_per_atom": 0, "band_gap_eV": 2.55, "band_gap_with_spin_orbit_eV": 1.26, "magnetic_order": "none"}, "notes_on_the_results": {"notes": ["With 2% less and more volume (steps of 0.02 in ln V), and the shape and atoms relaxed, the pressure changes by +0.25 and −0.21 GPa, which is a bulk modulus of 11.3 GPa. Each 1% of volume changes a by 0.25% and c by 0.49%.", "The r²SCAN+rVV10 gap changes by −38 meV when squeezed and by +36 meV when stretched, so dE/d ln V is 1.85 eV and dE/dP is −163.5 meV per GPa.", "The gap stays direct, so the least direct gap has nearly the same slope.", "Spin–orbit coupling more than halves the gap in r²SCAN+rVV10, so these values, which leave it out, may be far off."]}, "run_times": {"this_property": ["r²SCAN+rVV10 relaxation in a fixed cell, 5 runs (8 atoms, 150 k-points): from 5 s (1 step) to 13 s (3 steps) on 16 vCPUs, summing to 41 s.", "r²SCAN+rVV10 single point with band energies, 3 runs (8 atoms, 36 k-points): from 12 s (bands at 13 k-points) to 27 s (bands at 23 k-points) on 4 vCPUs (Intel Xeon), summing to 51 s.", "Together these used 14 vCPU-minutes."]}}